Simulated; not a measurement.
{"material": "amorphous Sn₀.₆Hf₀.₄O₂ on Si", "family": "amorphous insulators on silicon, germanium and other cubic channels", "design": {"channel": "Si", "host": "Sn", "guest": "Hf", "share": 0.4, "nitrogen": 0}, "what": "one periodic stack of amorphous Sn₀.₆Hf₀.₄O₂ and Si(001), with two interfaces", "formula": "Hf16Sn24O96Si88", "method": "A stack is periodic, with two abrupt interfaces on Si(001), and has no native oxide, interlayer, hydrogen or fixed charge. The insulator has just enough extra anions to take the electrons of the faces' cut bonds. The insulator was melted and quenched between the faces by the learned potential PET-MAD, with every mass set to 25 u, under restraints that keep the channel whole, its back bonds free of anions, the anions apart and the film unpolarised. Then r²SCAN relaxed it for up to about eight steps at one k-point, with the channel's inner planes held, and lined up the two sides by the potentials at their atoms. The insulator's edges are medians over 6 cells of the glass alone, which PET-MAD quenched and r²SCAN relaxed. They are from PBE0 with 1/ε∞ of exact exchange, in one snapshot of PET-MAD's zero-point and 300 K vibrations. The channel's edges are HSE06's at r²SCAN's lattice, with the valence edge raised as spin–orbit coupling raises r²SCAN's. The code is our DFT code, but for the channel's lattice and spin–orbit shift and the glass's ε∞, which are VASP's.", "check_against_measurements": {"summary": "This method failed its check, against internal photoemission from one group on 12 channels and photoemission from seven groups on silicon. Between channels, a change in the insulator's conduction edge over the channel's valence edge was 0.68 eV off (root mean square), where 0.5 was allowed and predicting no change gives 0.70. A change of insulator was 0.69 eV off for electrons, against 0.64, and 0.87 for holes, against 0.92. Without silica, both were about twice as far off as predicting no change. Against internal photoemission, the conduction edges of insulators other than silica lay 0.5 eV too low on silicon, on average, and 0.5 eV too high on germanium. Barriers for holes were 0.7 eV too high on average, and Al₂O₃'s and HfO₂'s on silicon 0.9 to 2.3 eV too high. Nine of the alloy channels weren't compared, SiGe among them. The channel's gap, which the barrier for electrons subtracts, is unchecked, as are the density, the permittivity and the bonds.", "properties": {}}, "caveats": ["The potential feels no long-range field, and it sets where the ions near the interface end up, and so the interface's dipole. Melting eight pairs again in r²SCAN moved their mean barriers by up to 0.7 eV, and the standard errors leave that out.", "A stack has a gap if r²SCAN gives it over 0.3 eV at its one k-point. The others are averaged in, and the mean is unsound if they are the majority.", "By our own rule, a cell is partly crystallised if its cations' strongest Bragg peak is over half a perfect crystal's. Glassy ones have 0.15 to 0.4 of it, and some lie between.", "The hybrid's gaps of these glasses can miss those of real films by about 2 eV either way. Silica's is 9.9 eV against a measured 8.9 (Afanas'ev and Stesmans, 2000)."], "this_stack": {"electron_barrier_ev": null, "hole_barrier_ev": null, "r2scan_gap_at_one_k_point_ev": 0.093}, "mean_of_all_stacks": {"electron_barrier_ev": null, "hole_barrier_ev": null, "percent_with_a_gap": 40.0}, "partly_crystallised": false, "strongest_bragg_peak_of_the_cations": 0.46, "mean_atom_of_the_channel_faces": {"bonds_to_insulator_anions": 2.188, "bonds_to_insulator_cations": 0.0, "bonds_along_the_face": 0.0, "share_with_under_four_bonds": 0.0}, "largest_force_left_ev_angstrom": 0.39, "quench_ps": 14.7, "structure_from_learned_potential": {"lattice_angstrom": [[10.88, 0.0, 0.0], [0.0, 10.88, 0.0], [0.0, 0.0, 31.381]], "sites_fractional": [["Si", 0.9802, 0.9717, 0.4335], ["Si", 0.2698, 0.2762, 0.4319], ["Si", 0.0396, 0.5148, 0.4383], ["Si", 0.2184, 0.7491, 0.4352], ["Si", 0.491, 0.0418, 0.444], ["Si", 0.7204, 0.2274, 0.4395], ["Si", 0.4661, 0.4948, 0.4356], ["Si", 0.7822, 0.7596, 0.432], ["Si", 0.13, 0.3803, 0.3887], ["Si", 0.3748, 0.1294, 0.3898], ["Si", 0.1165, 0.8745, 0.3865], ["Si", 0.3648, 0.6356, 0.3914], ["Si", 0.6213, 0.3808, 0.3958], ["Si", 0.8698, 0.1256, 0.395], ["Si", 0.6311, 0.8598, 0.3915], ["Si", 0.8868, 0.6126, 0.3929], ["Si", 0.9976, 0.2491, 0.3493], ["Si", 0.2495, 0.0011, 0.3471], ["Si", 0.9965, 0.7435, 0.3458], ["Si", 0.2523, 0.5044, 0.3458], ["Si", 0.5029, 0.2554, 0.3478], ["Si", 0.7481, 0.0024, 0.3487], ["Si", 0.4987, 0.7476, 0.347], ["Si", 0.7498, 0.4981, 0.3497], ["Si", 0.125, 0.125, 0.3034], ["Si", 0.375, 0.375, 0.3034], ["Si", 0.125, 0.625, 0.3034], ["Si", 0.375, 0.875, 0.3034], ["Si", 0.625, 0.125, 0.3034], ["Si", 0.875, 0.375, 0.3034], ["Si", 0.625, 0.625, 0.3034], ["Si", 0.875, 0.875, 0.3034], ["Si", 0.0, 0.0, 0.26], ["Si", 0.25, 0.25, 0.26], ["Si", 0.0, 0.5, 0.26], ["Si", 0.25, 0.75, 0.26], ["Si", 0.5, 0.0, 0.26], ["Si", 0.75, 0.25, 0.26], ["Si", 0.5, 0.5, 0.26], ["Si", 0.75, 0.75, 0.26], ["Si", 0.125, 0.375, 0.2167], ["Si", 0.375, 0.125, 0.2167], ["Si", 0.125, 0.875, 0.2167], ["Si", 0.375, 0.625, 0.2167], ["Si", 0.625, 0.375, 0.2167], ["Si", 0.875, 0.125, 0.2167], ["Si", 0.625, 0.875, 0.2167], ["Si", 0.875, 0.625, 0.2167], ["Si", 0.0, 0.25, 0.1733], ["Si", 0.25, 0.0, 0.1733], ["Si", 0.0, 0.75, 0.1733], ["Si", 0.25, 0.5, 0.1733], ["Si", 0.5, 0.25, 0.1733], ["Si", 0.75, 0.0, 0.1733], ["Si", 0.5, 0.75, 0.1733], ["Si", 0.75, 0.5, 0.1733], ["Si", 0.125, 0.125, 0.13], ["Si", 0.375, 0.375, 0.13], ["Si", 0.125, 0.625, 0.13], ["Si", 0.375, 0.875, 0.13], ["Si", 0.625, 0.125, 0.13], ["Si", 0.875, 0.375, 0.13], ["Si", 0.625, 0.625, 0.13], ["Si", 0.875, 0.875, 0.13], ["Si", 0.0029, 0.0012, 0.0878], ["Si", 0.2536, 0.2468, 0.0858], ["Si", 0.0062, 0.4966, 0.0831], ["Si", 0.2496, 0.7512, 0.0855], ["Si", 0.5028, 0.0016, 0.0854], ["Si", 0.7515, 0.2497, 0.0866], ["Si", 0.5033, 0.5, 0.0857], ["Si", 0.7558, 0.7454, 0.0854], ["Si", 0.1337, 0.3657, 0.0399], ["Si", 0.3882, 0.1355, 0.0409], ["Si", 0.133, 0.8877, 0.0433], ["Si", 0.398, 0.6471, 0.0447], ["Si", 0.6401, 0.3837, 0.0429], ["Si", 0.876, 0.1214, 0.0453], ["Si", 0.6294, 0.8734, 0.0435], ["Si", 0.8869, 0.6275, 0.039], ["Si", 0.9981, 0.2375, 0.9986], ["Si", 0.2846, 0.9876, 0.9996], ["Si", 0.9949, 0.7828, 0.9991], ["Si", 0.2598, 0.4138, 0.9785], ["Si", 0.4992, 0.2867, 0.9985], ["Si", 0.7775, 0.978, 0.9999], ["Si", 0.5215, 0.751, 0.9932], ["Si", 0.7333, 0.5312, 0.9955], ["O", 0.8418, 0.9004, 0.702], ["O", 0.0384, 0.5139, 0.8212], ["O", 0.3346, 0.0599, 0.7102], ["O", 0.6406, 0.0345, 0.646], ["Sn", 0.6496, 0.8594, 0.8263], ["O", 0.4102, 0.1158, 0.627], ["Sn", 0.2614, 0.1654, 0.5977], ["O", 0.919, 0.3411, 0.974], ["O", 0.9874, 0.5553, 0.9081], ["O", 0.079, 0.7575, 0.9585], ["Hf", 0.4588, 0.9748, 0.6638], ["O", 0.0576, 0.7503, 0.8665], ["O", 0.0479, 0.3106, 0.8876], ["O", 0.8838, 0.1772, 0.6459], ["Sn", 0.9711, 0.2887, 0.7523], ["Sn", 0.4656, 0.7032, 0.6226], ["Sn", 0.1387, 0.3552, 0.5208], ["O", 0.5119, 0.8806, 0.6044], ["Sn", 0.8904, 0.3932, 0.9141], ["O", 0.3865, 0.5229, 0.6068], ["O", 0.4967, 0.041, 0.8967], ["O", 0.5589, 0.2397, 0.9546], ["Hf", 0.5465, 0.3421, 0.7467], ["O", 0.033, 0.2993, 0.5683], ["O", 0.5075, 0.9848, 0.8102], ["Hf", 0.1865, 0.7901, 0.687], ["O", 0.4985, 0.7744, 0.8574], ["Hf", 0.6488, 0.139, 0.9108], ["O", 0.3875, 0.8801, 0.9858], ["O", 0.0149, 0.43, 0.4796], ["O", 0.4856, 0.5708, 0.4811], ["O", 0.2923, 0.3036, 0.5566], ["Hf", 0.3804, 0.9548, 0.7636], ["O", 0.4762, 0.664, 0.5547], ["O", 0.8953, 0.2121, 0.8101], ["O", 0.8072, 0.6306, 0.7039], ["O", 0.2612, 0.8365, 0.4747], ["O", 0.8953, 0.6768, 0.6301], ["O", 0.254, 0.5412, 0.8659], ["O", 0.2901, 0.0039, 0.8711], ["O", 0.7099, 0.6909, 0.4706], ["Sn", 0.2663, 0.2144, 0.7437], ["Sn", 0.7063, 0.0733, 0.7387], ["O", 0.8344, 0.4083, 0.7684], ["O", 0.0525, 0.1374, 0.9657], ["Sn", 0.1567, 0.3896, 0.8422], ["O", 0.2402, 0.5047, 0.5174], ["O", 0.1424, 0.314, 0.7825], ["O", 0.3433, 0.8061, 0.7278], ["O", 0.2748, 0.0788, 0.792], ["Hf", 0.9206, 0.6237, 0.8487], ["O", 0.046, 0.0442, 0.8774], ["Hf", 0.4007, 0.4792, 0.5432], ["O", 0.0596, 0.8755, 0.6476], ["O", 0.7975, 0.2401, 0.8889], ["O", 0.3289, 0.8313, 0.6458], ["O", 0.5391, 0.9014, 0.4332], ["Sn", 0.2293, 0.0147, 0.4956], ["Sn", 0.159, 0.1663, 0.9136], ["O", 0.2696, 0.2467, 0.8634], ["O", 0.3643, 0.3565, 0.7107], ["O", 0.6403, 0.8917, 0.5235], ["O", 0.6509, 0.6525, 0.6208], ["O", 0.7325, 0.0013, 0.8655], ["Sn", 0.3457, 0.6815, 0.8356], ["Hf", 0.0241, 0.2972, 0.6311], ["Hf", 0.4826, 0.6725, 0.7332], ["Hf", 0.7316, 0.3171, 0.8271], ["O", 0.8782, 0.8675, 0.4482], ["O", 0.0571, 0.0164, 0.4748], ["O", 0.8695, 0.6887, 0.7884], ["Hf", 0.7757, 0.5265, 0.6034], ["O", 0.6368, 0.237, 0.6991], ["O", 0.0927, 0.9264, 0.7245], ["O", 0.408, 0.0433, 0.4864], ["O", 0.1084, 0.1195, 0.6331], ["O", 0.6259, 0.6357, 0.9926], ["Hf", 0.0086, 0.0423, 0.682], ["O", 0.0448, 0.7001, 0.7235], ["O", 0.7778, 0.9532, 0.786], ["O", 0.5744, 0.2357, 0.8566], ["O", 0.9203, 0.4506, 0.6309], ["O", 0.0989, 0.1803, 0.7166], ["O", 0.2625, 0.0266, 0.9488], ["Hf", 0.891, 0.0525, 0.8393], ["Sn", 0.737, 0.5701, 0.7621], ["Sn", 0.9418, 0.8334, 0.754], ["O", 0.5478, 0.9899, 0.7262], ["O", 0.1606, 0.6035, 0.6625], ["O", 0.211, 0.0353, 0.5562], ["Sn", 0.6564, 0.9668, 0.581], ["O", 0.2054, 0.2209, 0.4762], ["Sn", 0.6056, 0.6295, 0.8966], ["O", 0.3722, 0.3798, 0.4471], ["O", 0.7566, 0.496, 0.9457], ["O", 0.6225, 0.4461, 0.7983], ["O", 0.7739, 0.2694, 0.4852], ["Sn", 0.9819, 0.8191, 0.5904], ["O", 0.2398, 0.2991, 0.948], ["O", 0.7447, 0.7284, 0.8624], ["O", 0.4169, 0.2565, 0.7832], ["O", 0.2823, 0.7656, 0.8948], ["O", 0.2681, 0.8278, 0.8066], ["O", 0.0012, 0.9275, 0.8073], ["O", 0.7753, 0.4839, 0.5441], ["O", 0.6806, 0.3657, 0.6105], ["O", 0.8016, 0.8838, 0.6089], ["Sn", 0.1486, 0.6442, 0.9151], ["O", 0.6606, 0.2125, 0.7774], ["Sn", 0.748, 0.7759, 0.6626], ["O", 0.1236, 0.6376, 0.4485], ["Hf", 0.4142, 0.1391, 0.8406], ["O", 0.5293, 0.7771, 0.9408], ["O", 0.405, 0.4048, 0.993], ["O", 0.4021, 0.6123, 0.6791], ["Sn", 0.1488, 0.9059, 0.8477], ["O", 0.2071, 0.3317, 0.6373], ["O", 0.8803, 0.1286, 0.7275], ["O", 0.6245, 0.7298, 0.7738], ["O", 0.5897, 0.5162, 0.7233], ["O", 0.6126, 0.1259, 0.4499], ["Hf", 0.3936, 0.9042, 0.918], ["Sn", 0.6963, 0.3161, 0.54], ["O", 0.391, 0.601, 0.7821], ["Sn", 0.3013, 0.4686, 0.6618], ["O", 0.6989, 0.15, 0.5736], ["Hf", 0.9802, 0.5696, 0.6819], ["O", 0.237, 0.5495, 0.9599], ["O", 0.5674, 0.7884, 0.6809], ["O", 0.7225, 0.0396, 0.958], ["O", 0.81, 0.4682, 0.8594], ["Sn", 0.7024, 0.2063, 0.6403], ["O", 0.5278, 0.3575, 0.5295], ["Sn", 0.5667, 0.7333, 0.5057], ["O", 0.8799, 0.8742, 0.987], ["O", 0.0123, 0.3994, 0.701]]}, "structure_after_r2scan": {"lattice_angstrom": [[10.88, 0.0, 0.0], [0.0, 10.88, 0.0], [0.0, 0.0, 31.381]], "sites_fractional": [["Si", 0.9757, 0.9695, 0.4335], ["Si", 0.259, 0.2702, 0.429], ["Si", 0.0361, 0.5113, 0.438], ["Si", 0.2149, 0.7437, 0.434], ["Si", 0.4833, 0.0521, 0.4417], ["Si", 0.715, 0.2299, 0.4382], ["Si", 0.4634, 0.4815, 0.4368], ["Si", 0.7734, 0.7582, 0.435], ["Si", 0.1227, 0.3802, 0.3872], ["Si", 0.3662, 0.1304, 0.3871], ["Si", 0.1133, 0.8726, 0.3855], ["Si", 0.3676, 0.6315, 0.3925], ["Si", 0.6195, 0.38, 0.3937], ["Si", 0.8664, 0.1246, 0.3945], ["Si", 0.6319, 0.8603, 0.3897], ["Si", 0.8808, 0.6112, 0.3946], ["Si", 0.9945, 0.2469, 0.3487], ["Si", 0.2466, 0.9972, 0.3463], ["Si", 0.9923, 0.7397, 0.3467], ["Si", 0.2516, 0.504, 0.3466], ["Si", 0.5008, 0.2537, 0.3473], ["Si", 0.7486, 0.9993, 0.3481], ["Si", 0.4982, 0.7462, 0.3472], ["Si", 0.7492, 0.4981, 0.3492], ["Si", 0.125, 0.125, 0.3034], ["Si", 0.375, 0.375, 0.3034], ["Si", 0.125, 0.625, 0.3034], ["Si", 0.375, 0.875, 0.3034], ["Si", 0.625, 0.125, 0.3034], ["Si", 0.875, 0.375, 0.3034], ["Si", 0.625, 0.625, 0.3034], ["Si", 0.875, 0.875, 0.3034], ["Si", 0.0, 0.0, 0.26], ["Si", 0.25, 0.25, 0.26], ["Si", 0.0, 0.5, 0.26], ["Si", 0.25, 0.75, 0.26], ["Si", 0.5, 0.0, 0.26], ["Si", 0.75, 0.25, 0.26], ["Si", 0.5, 0.5, 0.26], ["Si", 0.75, 0.75, 0.26], ["Si", 0.125, 0.375, 0.2167], ["Si", 0.375, 0.125, 0.2167], ["Si", 0.125, 0.875, 0.2167], ["Si", 0.375, 0.625, 0.2167], ["Si", 0.625, 0.375, 0.2167], ["Si", 0.875, 0.125, 0.2167], ["Si", 0.625, 0.875, 0.2167], ["Si", 0.875, 0.625, 0.2167], ["Si", 0.0, 0.25, 0.1733], ["Si", 0.25, 0.0, 0.1733], ["Si", 0.0, 0.75, 0.1733], ["Si", 0.25, 0.5, 0.1733], ["Si", 0.5, 0.25, 0.1733], ["Si", 0.75, 0.0, 0.1733], ["Si", 0.5, 0.75, 0.1733], ["Si", 0.75, 0.5, 0.1733], ["Si", 0.125, 0.125, 0.13], ["Si", 0.375, 0.375, 0.13], ["Si", 0.125, 0.625, 0.13], ["Si", 0.375, 0.875, 0.13], ["Si", 0.625, 0.125, 0.13], ["Si", 0.875, 0.375, 0.13], ["Si", 0.625, 0.625, 0.13], ["Si", 0.875, 0.875, 0.13], ["Si", 0.0014, 0.0016, 0.0883], ["Si", 0.2515, 0.2469, 0.0861], ["Si", 0.0045, 0.4965, 0.0838], ["Si", 0.2471, 0.7518, 0.0859], ["Si", 0.5005, 0.0023, 0.086], ["Si", 0.7499, 0.2496, 0.0874], ["Si", 0.5031, 0.499, 0.0864], ["Si", 0.7548, 0.7445, 0.086], ["Si", 0.1265, 0.3627, 0.0409], ["Si", 0.3832, 0.1328, 0.0411], ["Si", 0.1282, 0.8855, 0.0438], ["Si", 0.3942, 0.6446, 0.0459], ["Si", 0.6367, 0.3812, 0.0437], ["Si", 0.8682, 0.117, 0.0464], ["Si", 0.6232, 0.8698, 0.0454], ["Si", 0.8835, 0.6252, 0.0394], ["Si", 0.9884, 0.2352, 0.0015], ["Si", 0.279, 0.9831, 0.001], ["Si", 0.9894, 0.7809, 0.0006], ["Si", 0.2527, 0.4058, 0.9807], ["Si", 0.4923, 0.2859, 0.001], ["Si", 0.7705, 0.9723, 0.0019], ["Si", 0.5144, 0.7485, 0.995], ["Si", 0.7273, 0.5299, 0.998], ["O", 0.8312, 0.8958, 0.7065], ["O", 0.02, 0.4992, 0.824], ["O", 0.3174, 0.0495, 0.7127], ["O", 0.6279, 0.0404, 0.6492], ["Sn", 0.6355, 0.851, 0.8297], ["O", 0.3933, 0.0922, 0.6289], ["Sn", 0.2472, 0.1104, 0.5956], ["O", 0.9071, 0.3395, 0.9775], ["O", 0.9751, 0.5491, 0.9108], ["O", 0.0727, 0.7527, 0.9598], ["Hf", 0.4531, 0.9603, 0.6681], ["O", 0.0443, 0.7423, 0.8681], ["O", 0.0373, 0.3057, 0.8925], ["O", 0.8763, 0.176, 0.6496], ["Sn", 0.9567, 0.2831, 0.7578], ["Sn", 0.4574, 0.6927, 0.621], ["Sn", 0.1328, 0.338, 0.5199], ["O", 0.5174, 0.8703, 0.6107], ["Sn", 0.878, 0.3874, 0.9175], ["O", 0.372, 0.5164, 0.6066], ["O", 0.4834, 0.0347, 0.9002], ["O", 0.5501, 0.2401, 0.9567], ["Hf", 0.533, 0.3364, 0.7507], ["O", 0.0014, 0.296, 0.5611], ["O", 0.4934, 0.9773, 0.8135], ["Hf", 0.1765, 0.7905, 0.6895], ["O", 0.484, 0.7683, 0.8603], ["Hf", 0.6347, 0.1335, 0.9142], ["O", 0.3825, 0.8755, 0.987], ["O", 0.0151, 0.4272, 0.4793], ["O", 0.4906, 0.5357, 0.4831], ["O", 0.2558, 0.2511, 0.5578], ["Hf", 0.366, 0.9482, 0.7666], ["O", 0.4833, 0.6573, 0.5571], ["O", 0.8813, 0.2047, 0.8145], ["O", 0.7999, 0.6231, 0.7086], ["O", 0.2501, 0.8323, 0.4729], ["O", 0.8872, 0.6709, 0.6355], ["O", 0.2393, 0.533, 0.8663], ["O", 0.2801, 0.9919, 0.8723], ["O", 0.701, 0.7054, 0.4749], ["Sn", 0.2524, 0.2073, 0.7455], ["Sn", 0.693, 0.0699, 0.7441], ["O", 0.8107, 0.3955, 0.7741], ["O", 0.0385, 0.1336, 0.9681], ["Sn", 0.1427, 0.3799, 0.8453], ["O", 0.2451, 0.4782, 0.5207], ["O", 0.1284, 0.2965, 0.7877], ["O", 0.3364, 0.8011, 0.7293], ["O", 0.2612, 0.0726, 0.7946], ["Hf", 0.9075, 0.6161, 0.8511], ["O", 0.0358, 0.0374, 0.8803], ["Hf", 0.4126, 0.4851, 0.5421], ["O", 0.0533, 0.8763, 0.6498], ["O", 0.7853, 0.233, 0.8925], ["O", 0.3232, 0.8211, 0.6476], ["O", 0.5435, 0.9225, 0.4267], ["Sn", 0.2232, 0.0062, 0.4935], ["Sn", 0.148, 0.1594, 0.9174], ["O", 0.2557, 0.2373, 0.8672], ["O", 0.3503, 0.3501, 0.7125], ["O", 0.6529, 0.9155, 0.5298], ["O", 0.6438, 0.6489, 0.627], ["O", 0.7184, 0.9923, 0.869], ["Sn", 0.3338, 0.6734, 0.8371], ["Hf", 0.0136, 0.2881, 0.6226], ["Hf", 0.4758, 0.6669, 0.7343], ["Hf", 0.7146, 0.3122, 0.8313], ["O", 0.8749, 0.8658, 0.4467], ["O", 0.0491, 0.0145, 0.4752], ["O", 0.8598, 0.6836, 0.7915], ["Hf", 0.7631, 0.5133, 0.6126], ["O", 0.6269, 0.2275, 0.706], ["O", 0.0794, 0.9283, 0.7277], ["O", 0.3988, 0.0418, 0.4836], ["O", 0.0963, 0.1138, 0.6325], ["O", 0.621, 0.6355, 0.9956], ["Hf", 0.9953, 0.0422, 0.6847], ["O", 0.037, 0.7032, 0.7271], ["O", 0.7644, 0.9477, 0.7903], ["O", 0.5584, 0.2306, 0.861], ["O", 0.9152, 0.439, 0.6386], ["O", 0.0847, 0.182, 0.7176], ["O", 0.2502, 0.0163, 0.9502], ["Hf", 0.8772, 0.0455, 0.8435], ["Sn", 0.7262, 0.5622, 0.7655], ["Sn", 0.9323, 0.8304, 0.7571], ["O", 0.5335, 0.9906, 0.7305], ["O", 0.1578, 0.6065, 0.6683], ["O", 0.2075, 0.9812, 0.5542], ["Sn", 0.6568, 0.9708, 0.5874], ["O", 0.1965, 0.2124, 0.4727], ["Sn", 0.5959, 0.616, 0.8997], ["O", 0.3672, 0.3664, 0.4427], ["O", 0.7454, 0.4954, 0.9477], ["O", 0.6046, 0.4404, 0.8032], ["O", 0.7701, 0.2732, 0.4837], ["Sn", 0.9671, 0.8092, 0.5946], ["O", 0.2391, 0.2843, 0.9525], ["O", 0.7307, 0.719, 0.8655], ["O", 0.401, 0.2507, 0.786], ["O", 0.269, 0.7558, 0.8959], ["O", 0.2519, 0.8185, 0.8082], ["O", 0.9883, 0.9233, 0.8104], ["O", 0.7671, 0.4596, 0.5542], ["O", 0.6584, 0.3785, 0.631], ["O", 0.7977, 0.885, 0.6173], ["Sn", 0.1364, 0.636, 0.917], ["O", 0.6422, 0.2037, 0.7837], ["Sn", 0.7406, 0.7681, 0.6677], ["O", 0.1225, 0.6321, 0.4477], ["Hf", 0.4009, 0.1319, 0.8435], ["O", 0.52, 0.7671, 0.9424], ["O", 0.3983, 0.4047, 0.9956], ["O", 0.4055, 0.6021, 0.6794], ["Sn", 0.1361, 0.898, 0.8501], ["O", 0.171, 0.3542, 0.6403], ["O", 0.867, 0.1251, 0.7318], ["O", 0.6139, 0.7213, 0.7784], ["O", 0.581, 0.5083, 0.7272], ["O", 0.5986, 0.1427, 0.451], ["Hf", 0.3834, 0.8933, 0.919], ["Sn", 0.6903, 0.3035, 0.5387], ["O", 0.3804, 0.5971, 0.7834], ["Sn", 0.2931, 0.4658, 0.6625], ["O", 0.7013, 0.1618, 0.5802], ["Hf", 0.9782, 0.5639, 0.687], ["O", 0.2274, 0.5379, 0.9596], ["O", 0.5662, 0.7881, 0.6892], ["O", 0.7103, 0.0342, 0.9609], ["O", 0.7952, 0.4629, 0.8635], ["Sn", 0.6954, 0.2105, 0.6468], ["O", 0.5166, 0.3369, 0.5408], ["Sn", 0.5399, 0.7739, 0.5036], ["O", 0.8744, 0.8718, 0.9878], ["O", 0.0006, 0.4184, 0.7191]]}, "definitions": "The barrier for holes is the channel's valence edge less the insulator's, and that for electrons is the insulator's conduction edge less the channel's. By our own rule, the glass's valence edge passes over one filled level for every 20 anions, which in oxides usually puts it 0.2 to 0.7 eV under the highest, and with nitrogen can put it further. Its conduction edge passes over up to as many empty levels that are spread over fewer than ten atoms.", "notes_on_the_results": {"why_null": "Most of this design's stacks have no gap, so charge can cross their interfaces and pin the line-up. The mean barriers are left null, as are those of each stack with no gap."}, "run_times": ["r²SCAN and HSE06 on the channel's crystal in our DFT code (8 atoms): 26 s on 16 vCPUs (Intel Xeon).", "melt, quench and vibrations of the glass with PET-MAD, 6 runs (105 atoms): 1,326 to 1,436 s each on 4 vCPUs (Intel Xeon).", "r²SCAN relaxation of the glass in our DFT code, 6 runs (105 atoms): 171 to 917 s each on 16 vCPUs (AMD EPYC, Intel Xeon).", "levels of the glass in our DFT code, once with HSE06 and twice with dielectric-dependent PBE0, 6 runs (105 atoms): 366 to 795 s each on 16 vCPUs (AMD EPYC, Intel Xeon).", "melt and quench of the insulator on the channel with PET-MAD, 10 runs (224 atoms): 489 to 1,281 s each on 16 vCPUs (AMD EPYC, Intel Xeon).", "r²SCAN relaxation of the stack in our DFT code, 10 runs (224 atoms): 305 to 777 s each on 16 vCPUs (AMD EPYC, Intel Xeon)."]}